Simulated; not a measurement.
{"title": "First ligand exchange, on hydroxylated monoclinic HfO₂(-111), with 2.3 terminal OH and 2.3 bridging OH per nm²: GaEt₃ binds at O–H and loses Et as C₂H₆", "sort": "first ligand exchange", "process": "Steps of this sort occur in a precursor's half-cycle of atomic layer deposition. These molecules and this surface are one of many combinations that were calculated for comparison, and need not be a working process.", "equation": "O–H* + GaEt₃ → O–GaEt₂* + C₂H₆", "notation": "A star marks what is bound to the surface. Et is ethyl.", "surface": "hydroxylated monoclinic HfO₂(-111), with 2.3 terminal OH and 2.3 bridging OH per nm²", "molecules": ["GaEt₃, triethylgallium (TEGa)", "C₂H₆, ethane"], "series": [{"series": "on several surfaces: GaEt₃ binds at X–H and loses Et as C₂H₆", "what_changes": "the surface", "here": "hydroxylated monoclinic HfO₂(-111), with 2.3 terminal OH and 2.3 bridging OH per nm²"}, {"series": "on hydroxylated monoclinic HfO₂(-111), with 2.3 terminal OH and 2.3 bridging OH per nm²: MEt₃ binds at O–H and loses Et as C₂H₆", "what_changes": "the central atom M", "here": "Ga"}, {"series": "on hydroxylated monoclinic HfO₂(-111), with 2.3 terminal OH and 2.3 bridging OH per nm²: GaL₃ binds at O–H and loses L as HL", "what_changes": "the ligand L", "here": "Et"}], "method": {"slab": "The slab was cut from the bulk crystal, with 3 trilayers, of which the lowest is held. Water was split on it, at places that were sought with the learned potential PET-MAD and ranked in r²SCAN+rVV10. Its back has the same ending, which is held too. The cell has r²SCAN+rVV10's own lattice constants. A terminal OH can lean over to bridge two Hf at almost no change of energy, so an adsorbate can move it. On the like face of ZrO₂ every OH is bridging. For this record DFT relaxed all but the 45 held atoms of the slab's 126 (Hf₃₆H₁₂O₇₈), in a periodic cell of 11.87 by 12.09 Å at 114° (1.31 nm²) that is 30 Å high.", "dft": "Plane-wave PAW DFT in our DFT code, with a cutoff of 540 eV (around which the plane waves fade out), the Γ point alone, Gaussian smearing of 0.01 eV and a dipole correction. Each gas is one molecule in a box, at the same cutoff. Structures were converged on r²SCAN+rVV10's own forces, to 0.03 eV/Å unless a doubt says otherwise, by our optimiser, in which a learned potential only chooses the next point. Each energy is then a single point with a search for lower electronic states, magnetic ones included. The values in HSE06-D3(BJ), rev-vdW-DF2, RPBE and ωB97M-V are such single points on r²SCAN+rVV10's structures, and not those methods' own minima or saddles. RPBE has no dispersion term, so can put a state that dispersion binds, as it does a large adsorbed molecule, far too high.", "search": "Paths were searched with the potential PET-MAD (PET-MAD-S 1.6, learned from r²SCAN without spin), with D3(BJ) added. From 26 choices of reacting atoms it relaxed 224 poses with the bonds half made, tried to climb from 32 of them to saddles, and drove the bonds from 20 other starts, and found 45 paths, repeats included. The choices were of these sorts: at an OH bonded to one Hf, with that group's own hydrogen; at an OH bonded to two Hf, with that group's own hydrogen; at an OH bonded to two Hf, with the proton of a neighbour, an OH bonded to one Hf; at an OH bonded to one Hf, with the proton of a neighbour, an OH bonded to two Hf; at an O atom bonded to three Hf, with the proton of a neighbour, an OH bonded to two Hf; at an O atom bonded to three Hf, with the proton of a neighbour, an OH bonded to one Hf; at an OH bonded to one Hf, with that group's own hydrogen, from a start that also touches an O atom bonded to three Hf; at an OH bonded to two Hf, with that group's own hydrogen, from a start that also touches an OH bonded to one Hf; and 2 more. A second learned potential made 192 further searches for saddles and relaxed 200 poses of the adsorbed gas. The path that is given began as the second potential's proposal. 9 of the lowest paths were then tried in DFT. The record gives one that runs downhill from the gas if there is one, and otherwise the lowest, preferring those without side reactions. Each saddle has a negative curvature in DFT, and was followed down on both sides. A lower path, or another reaction altogether, may exist. Any barrier between the gas and the path's start wasn't searched for in DFT.", "zero_point_terms": "They are harmonic, from the vibrations of 14 atoms at and around the reacting bonds, with all the others held. Each is for r²SCAN+rVV10's own states, and needn't suit a method whose value is between others. None is given for a value whose free molecule isn't wholly among those atoms.", "warnings": "The optimiser's points go through the program's interface for dynamics, which can warn of a trajectory's energy whenever the search jumps to an unrelated structure. A real change of electronic state at a given structure shows against its single point, and is then listed as a doubt."}, "known_errors": ["This sort of step missed our check against measurements. Against 4 measured apparent activation energies, of silanes with silica's OH and of water with Al–CH₃, with zero-point terms added, r²SCAN+rVV10 was off by 0.27 eV on average (31% of their mean size), and too low in 2. On the same structures the error was 0.26 eV (30%) in HSE06-D3(BJ), 0.28 eV (33%) in rev-vdW-DF2, 0.48 eV (56%) in RPBE. Of 5 differences over 0.3 eV between those cases, r²SCAN+rVV10 had the right sign in 3, and was off by 0.45 eV (55%) on average. One reference was measured in supercritical CO₂, and one is our slope through two measured rates. No barrier of a metal precursor, or on a nitride, was checked. As a rough test of energies, one molecule's ligand exchanges in r²SCAN+rVV10 released this share of a whole cycle's measured heat, which includes the film's condensation: 72% for Al₂O₃.", "In 97 random steps of this kind, searched with one potential, a second search with twice the tries found a path more than 0.1 eV lower, or one with no barrier, in 16, where barriers averaged 0.9 eV. Three slower ones hadn't ended, and neither search can find a mechanism that wasn't among its routes.", "On our structures, mostly of non-metals, VASP's single points repeated 133 of r²SCAN+rVV10's barriers to 0.008 eV on average (1% of their mean size), and 159 reaction energies to 0.012 eV (1%). A finer k-mesh moved such values by under 0.01 eV on average (under 1%), and by 0.17 eV at most.", "Energies are electronic ones, extrapolated to no smearing, with no zero-point, thermal or entropy terms and no spin–orbit coupling. They hold for this slab and coverage, and the slab's size wasn't varied for this case."], "doubts": ["Some of these results are doubtful; see the notes after them."], "reacting_bonds": {"site_and_mechanism": "at an OH bonded to two Hf, with the proton of a neighbour, an OH bonded to one Hf", "bonds_to_form": ["H124–C129", "Ga127–O115"], "bonds_to_break": ["O121–H124", "Ga127–C129"]}, "outcome": "One saddle was found on the path.", "values": [{"quantity": "barrier", "definition": "The energy of the saddle less that of the adsorbed complex. The path itself starts 0.49 eV above the latter, and no barrier between those two was calculated.", "eV": {"r²SCAN+rVV10": 0.78, "HSE06-D3(BJ)": 0.81, "rev-vdW-DF2": 0.69, "RPBE": 0.6, "ωB97M-V": 0.93}, "agreement": "The slab's 4 methods with dispersion span 0.24 eV, or 31% of r²SCAN+rVV10's value.", "zero_point_term_to_add_eV": {"r²SCAN+rVV10": -0.1}}, {"quantity": "saddle's energy from the gas", "definition": "The energy of the saddle less that of the reactants apart. It's negative where the saddle lies below the gas's level.", "eV": {"r²SCAN+rVV10": -0.84, "HSE06-D3(BJ)": -0.89, "rev-vdW-DF2": -0.55, "RPBE": 0.92, "ωB97M-V": -0.7}, "agreement": "The slab's 4 methods with dispersion agree on the sign, and span 0.34 eV, or 40% of r²SCAN+rVV10's value. RPBE, without dispersion, has the opposite sign to r²SCAN+rVV10."}, {"quantity": "reverse barrier", "definition": "The energy of the saddle less that of the path's end.", "eV": {"r²SCAN+rVV10": 0.9, "HSE06-D3(BJ)": 0.94, "rev-vdW-DF2": 0.95, "RPBE": 1.21, "ωB97M-V": 1.05}, "agreement": "The slab's 4 methods with dispersion span 0.15 eV, or 17% of r²SCAN+rVV10's value.", "zero_point_term_to_add_eV": {"r²SCAN+rVV10": -0.11}}, {"quantity": "largest rise", "definition": "Each method's own largest rise from one state to a later one, between the reactants and the products, among the states that it calculated. In r²SCAN+rVV10 it's from the adsorbed complex to the saddle.", "eV": {"r²SCAN+rVV10": 0.78, "HSE06-D3(BJ)": 0.81, "rev-vdW-DF2": 0.69, "RPBE": 0.92, "ωB97M-V": 0.93}, "agreement": "The slab's 4 methods with dispersion span 0.24 eV, or 31% of r²SCAN+rVV10's value.", "zero_point_term_to_add_eV": {"r²SCAN+rVV10": -0.1}}, {"quantity": "adsorption energy", "definition": "The energy of the adsorbed complex less that of the reactants apart. It's negative where the gas binds, before it reacts. Only places near the reacting sites were searched.", "eV": {"r²SCAN+rVV10": -1.61, "HSE06-D3(BJ)": -1.71, "rev-vdW-DF2": -1.24, "RPBE": 0.31, "ωB97M-V": -1.63}, "agreement": "The slab's 4 methods with dispersion agree on the sign, and span 0.47 eV, or 29% of r²SCAN+rVV10's value. RPBE, without dispersion, has the opposite sign to r²SCAN+rVV10."}, {"quantity": "reaction energy", "definition": "The energy of the products apart less that of the reactants apart. It's negative where the step releases energy. The surface after was relaxed from this path's end, and may not be in its lowest form.", "eV": {"r²SCAN+rVV10": -2.44, "HSE06-D3(BJ)": -2.52, "rev-vdW-DF2": -2.14, "RPBE": -1.33, "ωB97M-V": -2.44}, "agreement": "The slab's 4 methods with dispersion agree on the sign, and span 0.38 eV, or 16% of r²SCAN+rVV10's value. RPBE, without dispersion, has the same sign as r²SCAN+rVV10."}, {"quantity": "reaction energy to the lowest product found", "definition": "The same equation's energy, to the lowest product of a separate search over sites and conformers, which a learned potential proposed and DFT relaxed. No path to that product was calculated. This case's series take this value. Its route or site, before it relaxed: at an OH bonded to two Hf, with the proton of a neighbour, an OH bonded to one Hf. In it O115 is bonded to Ga127, Hf92 and Hf108; H118 is bonded to O121; O121 is bonded to H118, Ga127 and Hf97; Ga127 is bonded to O115, C143, O121 and C129. It's the lower of the two in r²SCAN+rVV10, but in RPBE the product of the plain reaction energy lies lower.", "eV": {"r²SCAN+rVV10": -2.52, "HSE06-D3(BJ)": -2.55, "rev-vdW-DF2": -2.19, "RPBE": -1.24, "ωB97M-V": -2.51}, "agreement": "The slab's 4 methods with dispersion agree on the sign, and span 0.36 eV, or 14% of r²SCAN+rVV10's value. RPBE, without dispersion, has the same sign as r²SCAN+rVV10."}, {"quantity": "reaction energy before anything leaves", "definition": "The energy of the path's end less that of the reactants apart.", "eV": {"r²SCAN+rVV10": -1.74, "HSE06-D3(BJ)": -1.84, "rev-vdW-DF2": -1.5, "RPBE": -0.29, "ωB97M-V": -1.76}, "agreement": "The slab's 4 methods with dispersion agree on the sign, and span 0.34 eV, or 20% of r²SCAN+rVV10's value. RPBE, without dispersion, has the same sign as r²SCAN+rVV10."}, {"quantity": "desorption energy of what leaves", "definition": "The energy of the products apart less that of the path's end. It includes the surface's relaxation afterwards, and no barrier to it was searched for.", "eV": {"r²SCAN+rVV10": -0.7, "HSE06-D3(BJ)": -0.68, "rev-vdW-DF2": -0.64, "RPBE": -1.04, "ωB97M-V": -0.68}, "agreement": "The slab's 4 methods with dispersion agree on the sign, and span 0.06 eV, or 9% of r²SCAN+rVV10's value. RPBE, without dispersion, has the same sign as r²SCAN+rVV10."}], "rate_constants": {"about": "log₁₀ of rates in s⁻¹ over one saddle at one site, by harmonic transition-state theory. Each takes its method's energies, and r²SCAN+rVV10's quantum vibrations of the atoms that the zero-point terms cover, with those under 50 cm⁻¹ raised to that. The spread is that of the methods with dispersion. It isn't the whole error, since tunnelling, other paths, anharmonic motion and the other atoms' entropy are left out. None is given where a barrier is too low for the theory, or from a molecule that the method binds by under 3kT. They haven't been checked against measurements, and aren't rates of growth or etching.", "tables": [{"of": "From the adsorbed complex over the saddle. The molecule can desorb instead, so this doesn't rank gases by how readily they react.", "rates": [{"celsius": 100, "log10_per_second": {"r²SCAN+rVV10": 3.5, "HSE06-D3(BJ)": 3.0, "rev-vdW-DF2": 4.7, "RPBE": null, "ωB97M-V": 1.4}, "spread_in_decades": 3.3}, {"celsius": 200, "log10_per_second": {"r²SCAN+rVV10": 5.4, "HSE06-D3(BJ)": 5.0, "rev-vdW-DF2": 6.4, "RPBE": null, "ωB97M-V": 3.7}, "spread_in_decades": 2.7}, {"celsius": 300, "log10_per_second": {"r²SCAN+rVV10": 6.7, "HSE06-D3(BJ)": 6.4, "rev-vdW-DF2": 7.5, "RPBE": null, "ωB97M-V": 5.3}, "spread_in_decades": 2.2}, {"celsius": 400, "log10_per_second": {"r²SCAN+rVV10": 7.6, "HSE06-D3(BJ)": 7.3, "rev-vdW-DF2": 8.2, "RPBE": null, "ωB97M-V": 6.4}, "spread_in_decades": 1.8}]}]}, "states": {"about": "All of these are r²SCAN+rVV10's, unless a key names another method. An atom's number is its place in the cell, and a bonded neighbour is any atom within about 1.3 times the sum of the covalent radii, which at a saddle can be a mere contact. Energies count from the surface before the step, with any arriving gas far away. An imaginary wavenumber is from DFT's curvature along a direction that the optimiser's model gave, so its size is a lower limit. Stiff vibrations are the harmonic ones above 1300 cm⁻¹, of the atoms around the reacting bonds alone. A slab's gap and edges are those of the whole thin slab at its k-points, surface states and underside included, so they aren't the material's own. Where a molecule has no bound empty level, its LUMO is a state of its box. The dipole is the whole cell's, and is positive where its positive end is on top.", "in_order": [{"state": "the surface before the step", "is": "a minimum", "lengths_Å": {"O121–H124": 0.96}, "stiff_vibrations_per_cm": [3172, 3842], "bonded_neighbours_Å": {"O115": "H118 0.99, Hf108 2.12, Hf92 2.17", "O121": "H124 0.96, Hf97 2.03", "H124": "O121 0.96"}, "bader_charges_e": {"O115": -1.32, "O121": -1.25, "H124": 0.57}, "gap_eV": {"r²SCAN+rVV10": 4.86, "HSE06-D3(BJ)": 5.98}, "band_edges_from_the_vacuum_eV": {"r²SCAN+rVV10": {"highest_filled": -7.01, "lowest_empty": -2.15}, "HSE06-D3(BJ)": {"highest_filled": -7.74, "lowest_empty": -1.76}}, "dipole_e_Å": 0.01}, {"state": "the arriving gas", "is": "a molecule of GaC₆H₁₅", "lengths_Å": {"Ga127–C129": 1.97}, "stiff_vibrations_per_cm": [1439, 2999, 3031], "bonded_neighbours_Å": {"Ga127": "C143 1.97, C129 1.97, C136 1.97", "C129": "H133 1.10, H134 1.10, C128 1.53, Ga127 1.97"}, "bader_charges_e": {"Ga127": 1.26, "C129": -0.36}, "homo_lumo_gap_eV": {"r²SCAN+rVV10": 4.79, "HSE06-D3(BJ)": 5.53}}, {"state": "the adsorbed complex", "is": "a minimum off the path, the lowest that was found with the gas whole, which may lie at another site", "energy_eV": -1.61, "lengths_Å": {"Ga127–C129": 1.99, "Ga127–O122": 2.08, "H147–Hf102": 2.44}, "stiff_vibrations_per_cm": [1452, 3005, 3041, 3201, 3835], "bonded_neighbours_Å": {"Hf102": "O81 2.01, O114 2.12, O104 2.12, O96 2.14, O110 2.15, O90 2.24", "O122": "H125 0.97, Ga127 2.08, Hf98 2.13", "Ga127": "C129 1.99, C136 1.99, C143 2.01, O122 2.08", "C129": "H134 1.10, H133 1.10, C128 1.53, Ga127 1.99", "H147": "C143 1.10"}, "bader_charges_e": {"Hf102": 2.7, "O122": -1.28, "Ga127": 1.38, "C129": -0.34, "H147": -0.03, "sum over the atoms from the gas": -0.03}, "gap_eV": {"r²SCAN+rVV10": 3.51, "HSE06-D3(BJ)": 4.44}, "dipole_e_Å": -0.08, "other_bonds_since_the_reactants": "O122–Ga127 formed"}, {"state": "the path's start", "is": "a minimum", "energy_eV": -1.12, "lengths_Å": {"H124–C129": 2.06, "Ga127–O115": 1.99, "O121–H124": 0.98, "Ga127–C129": 2.06}, "other_bonds_since_the_reactants": "H118–O121 formed, and O115–H118 parted"}, {"state": "the saddle", "is": "a saddle", "energy_eV": -0.84, "lengths_Å": {"H124–C129": 1.44, "Ga127–O115": 1.92, "O121–H124": 1.22, "Ga127–C129": 2.23}, "angles_deg": {"O121–H124–C129": 161, "Ga127–C129–H124": 70, "C129–Ga127–O115": 104}, "imaginary_wavenumber_per_cm": 1000, "stiff_vibrations_per_cm": [1325, 1459, 1548, 2975, 3026, 3811], "bonded_neighbours_Å": {"O115": "Ga127 1.92, Hf108 2.07, Hf92 2.07", "O121": "H118 0.96, H124 1.22, Hf97 2.12", "H124": "O121 1.22", "Ga127": "O115 1.92, C143 1.97, C136 1.99, C129 2.23", "C129": "H134 1.10, H133 1.10, C128 1.53, Ga127 2.23"}, "bader_charges_e": {"O115": -1.33, "O121": -1.24, "H124": 0.48, "Ga127": 1.44, "C129": -0.43}, "gap_eV": {"r²SCAN+rVV10": 3.9, "HSE06-D3(BJ)": 4.83}, "dipole_e_Å": 0.15, "other_bonds_since_the_reactants": "H118–O121 formed, and O115–H118 parted"}, {"state": "the path's end", "is": "a minimum", "energy_eV": -1.74, "lengths_Å": {"H124–C129": 1.1, "Ga127–O115": 1.84, "O121–H124": 2.4, "Ga127–C129": 3.38}, "stiff_vibrations_per_cm": [1386, 1477, 1505, 3001, 3057, 3084, 3849], "bonded_neighbours_Å": {"O115": "Ga127 1.84, Hf108 2.11, Hf92 2.13", "O121": "H118 0.96, Hf97 2.00", "H124": "C129 1.10", "Ga127": "O115 1.84, C143 1.95, C136 1.97", "C129": "H134 1.09, H133 1.09, H124 1.10, C128 1.52"}, "bader_charges_e": {"O115": -1.34, "O121": -1.24, "H124": -0.01, "Ga127": 1.44, "C129": 0.04}, "gap_eV": {"r²SCAN+rVV10": 4.54, "HSE06-D3(BJ)": 5.5}, "dipole_e_Å": 0.39, "other_bonds_since_the_reactants": "H118–O121 formed, and O115–H118 parted"}, {"state": "the surface after the step", "is": "a minimum", "lengths_Å": {"Ga127–O115": 1.92}, "stiff_vibrations_per_cm": [3759], "bonded_neighbours_Å": {"O115": "Ga127 1.92, Hf92 2.06, Hf108 2.07", "O121": "H118 0.97, Ga127 1.98, Hf97 2.14", "Ga127": "O115 1.92, O121 1.98, C143 1.97, C136 1.98"}, "bader_charges_e": {"O115": -1.33, "O121": -1.27, "Ga127": 1.53}, "gap_eV": {"r²SCAN+rVV10": 3.93, "HSE06-D3(BJ)": 4.88}, "band_edges_from_the_vacuum_eV": {"r²SCAN+rVV10": {"highest_filled": -5.96, "lowest_empty": -2.04}, "HSE06-D3(BJ)": {"highest_filled": -6.53, "lowest_empty": -1.65}}, "dipole_e_Å": 0.08, "other_bonds_since_the_reactants": "H118–O121 and O121–Ga127 formed, and O115–H118 parted"}, {"state": "the leaving gas", "is": "a molecule of C₂H₆", "lengths_Å": {"H124–C129": 1.09}, "stiff_vibrations_per_cm": [1406, 1502, 1504, 3033, 3094, 3094], "bonded_neighbours_Å": {"H124": "C129 1.09", "C129": "H124 1.09, H134 1.09, H133 1.09, C128 1.52"}, "bader_charges_e": {"H124": -0.02, "C129": 0.06}, "homo_lumo_gap_eV": {"r²SCAN+rVV10": 8.37, "HSE06-D3(BJ)": 8.77}}]}, "structures": {"about": "Positions in Å of the reacting groups and the atoms that hold them, with the vacuum along +z. The slab is periodic in its plane, so two bonded atoms may be printed a cell apart. The minima and saddles are r²SCAN+rVV10's.", "the path's start": "Hf92 7.70 5.39 14.55; Hf97 8.27 9.32 14.70; Hf108 5.04 7.14 15.08; O115 6.63 6.28 16.06; H118 8.96 8.64 17.28; O121 8.15 9.01 16.92; H124 7.37 8.57 17.33; Ga127 6.45 6.30 18.05; C128 6.13 8.62 19.82; C129 5.67 8.16 18.43; H130 5.58 9.50 20.18; H131 6.00 7.83 20.56; H132 7.19 8.88 19.83; H133 5.76 9.00 17.72; H134 4.59 7.98 18.45; C135 5.03 3.60 17.97; C136 4.94 5.05 18.45; H137 5.64 2.99 18.64; H138 4.06 3.10 17.89; H139 5.56 3.53 17.01; H140 4.08 5.55 17.99; H141 4.75 5.08 19.53; C142 8.62 4.40 18.54; C143 8.32 5.90 18.61; H144 8.07 3.85 19.30; H145 8.33 3.97 17.57; H146 9.69 4.18 18.69; H147 9.01 6.43 17.95; H148 8.51 6.27 19.62", "the saddle": "Hf92 7.72 5.38 14.54; Hf97 8.27 9.31 14.77; Hf108 5.04 7.14 15.05; O115 6.65 6.32 16.06; H118 8.94 8.79 17.29; O121 8.10 9.02 16.86; H124 7.15 8.60 17.49; Ga127 6.71 6.51 17.97; C128 6.30 8.80 19.80; C129 5.98 8.58 18.32; H130 5.58 9.46 20.29; H131 6.30 7.86 20.36; H132 7.29 9.24 19.92; H133 5.89 9.56 17.83; H134 4.97 8.17 18.20; C135 5.20 3.99 18.24; C136 5.11 5.49 18.55; H137 5.89 3.48 18.90; H138 4.23 3.48 18.32; H139 5.59 3.82 17.23; H140 4.26 5.94 18.03; H141 4.91 5.65 19.62; C142 8.87 4.75 18.83; C143 8.57 6.24 18.59; H144 8.27 4.35 19.65; H145 8.64 4.15 17.95; H146 9.92 4.58 19.08; H147 9.24 6.62 17.82; H148 8.75 6.81 19.50", "the path's end": "Hf92 7.74 5.38 14.51; Hf97 8.26 9.30 14.87; Hf108 5.02 7.14 15.04; O115 6.66 6.32 16.08; H118 8.96 9.06 17.32; O121 8.12 9.17 16.86; H124 5.91 8.62 17.61; Ga127 6.84 6.00 17.88; C128 6.08 8.89 19.75; C129 5.29 8.94 18.45; H130 5.50 9.30 20.58; H131 6.34 7.86 20.02; H132 7.00 9.46 19.66; H133 4.99 9.97 18.22; H134 4.38 8.35 18.49; C135 5.01 3.85 18.37; C136 5.11 5.37 18.57; H137 5.63 3.31 19.08; H138 3.98 3.48 18.48; H139 5.37 3.54 17.38; H140 4.32 5.88 18.00; H141 4.96 5.63 19.62; C142 9.16 4.54 18.77; C143 8.66 5.97 18.58; H144 8.60 4.01 19.54; H145 9.07 3.95 17.85; H146 10.22 4.52 19.06; H147 9.29 6.51 17.88; H148 8.69 6.51 19.53"}, "notes_on_the_results": {"doubts": ["The path's start lies 0.49 eV above the adsorbed complex. No path up to it was converged, so a higher saddle may lie there. Or a much easier way may start from that complex.", "The products apart lie below the path's end, so the surface or the molecule has rearranged, and the desorption energy is no plain binding energy.", "By the path's start, O115–H118 parted too. The equation doesn't show that, and the energies include it."]}, "run_times": ["search for the step's paths with the learned potential PET-MAD and D3(BJ) (148 atoms): 5,457 s on 16 vCPUs (AMD EPYC).", "first guesses at the step's saddles with the learned potential PET-MAD and D3(BJ) (148 atoms): 565 s on 16 vCPUs (AMD EPYC).", "searches for saddles and their ends with a learned potential, and not DFT, 3 runs (148 atoms): 44 to 337 s each on one shared H100.", "turning groups about their bonds, with no energies: 3 s on 4 vCPUs (AMD EPYC).", "relaxations with a learned potential, and not DFT, 2 runs (140 to 148 atoms): 38 to 54 s each on one shared H100.", "checks of the proposed structures with the learned potential PET-MAD and D3(BJ), 2 runs (148 atoms): 50 to 757 s each on 8 vCPUs (AMD EPYC).", "r²SCAN+rVV10 relaxation in our DFT code, with the learned potential PET-MAD choosing the steps, 11 runs (126 to 148 atoms): 46 to 278 s each on 16 vCPUs (AMD EPYC, AMD EPYC 9755, Intel Xeon, Intel Xeon 6975P-C).", "r²SCAN+rVV10 single point in our DFT code, with a search for lower electronic states, 14 runs (126 to 148 atoms): 105 to 423 s each on 16 vCPUs (AMD EPYC, AMD EPYC 9755, Intel Xeon).", "r²SCAN+rVV10 relaxation of a molecule in our DFT code, with the learned potential PET-MAD choosing the steps, 3 runs (8 to 22 atoms): 23 to 37 s each on 8 vCPUs (AMD EPYC, Intel Xeon).", "r²SCAN+rVV10 single point of a molecule in our DFT code, with a search for lower electronic states, 3 runs (8 to 22 atoms): 15 to 50 s each on 8 vCPUs (AMD EPYC, Intel Xeon).", "r²SCAN+rVV10 search for saddles and their ends in our DFT code, with the learned potential PET-MAD choosing the steps (148 atoms): 4,040 s on 16 vCPUs (AMD EPYC 9755).", "search for the lowest product with the learned potential PET-MAD and D3(BJ) (148 atoms): 552 s on 16 vCPUs (AMD EPYC).", "rev-vdW-DF2 single point in our DFT code, with a search for lower electronic states, 2 runs (126 to 140 atoms): 72 to 86 s each on 16 vCPUs (AMD EPYC).", "RPBE single point in our DFT code, with a search for lower electronic states, 2 runs (126 to 140 atoms): 60 to 100 s each on 16 vCPUs (AMD EPYC, Intel Xeon 6975P-C).", "HSE06-D3(BJ) single point in our DFT code, with a search for lower electronic states (140 atoms): 1,385 s on 16 vCPUs (Intel Xeon).", "ωB97M-V single point in our DFT code, with a search for lower electronic states (140 atoms): 4,580 s on 16 vCPUs (Intel Xeon).", "rev-vdW-DF2 single point of a molecule in our DFT code, with a search for lower electronic states, 2 runs (8 to 22 atoms): 12 to 25 s each on 8 vCPUs (AMD EPYC).", "RPBE single point of a molecule in our DFT code, with a search for lower electronic states, 2 runs (8 to 22 atoms): 7 to 16 s each on 8 vCPUs (AMD EPYC).", "HSE06-D3(BJ) single point of a molecule in our DFT code, with a search for lower electronic states (22 atoms): 9 s on one H200.", "ωB97M-V single point of a molecule in our DFT code, with a search for lower electronic states (22 atoms): 14 s on one H200.", "HSE06-D3(BJ) single point of a molecule in our DFT code, with a search for lower electronic states (8 atoms): 16 s on 8 vCPUs (AMD EPYC).", "ωB97M-V single point of a molecule in our DFT code, with a search for lower electronic states (8 atoms): 36 s on 8 vCPUs (AMD EPYC).", "HSE06-D3(BJ) single point in our DFT code, with a search for lower electronic states (126 atoms): 18 s on one H200.", "ωB97M-V single point in our DFT code, with a search for lower electronic states (126 atoms): 56 s on one H200.", "rev-vdW-DF2 single points on 4 structures in our DFT code, with a search for lower electronic states (148 atoms): 296 s on 16 vCPUs (AMD EPYC).", "RPBE single points on 4 structures in our DFT code, with a search for lower electronic states (148 atoms): 504 s on 16 vCPUs (Intel Xeon).", "HSE06-D3(BJ) single points on 4 structures in our DFT code, with a search for lower electronic states (148 atoms): 2,914 s on 16 vCPUs (AMD EPYC).", "ωB97M-V single points on 4 structures in our DFT code, with a search for lower electronic states (148 atoms): 8,467 s on 16 vCPUs (AMD EPYC).", "r²SCAN+rVV10 force constants by finite differences in our DFT code, 5 runs (126 to 148 atoms): 457 to 2,331 s each on 16 vCPUs (AMD EPYC, AMD EPYC 9755, Intel Xeon).", "r²SCAN+rVV10 force constants by finite differences in our DFT code, 2 runs (8 to 22 atoms): 84 to 582 s each on 8 vCPUs (Intel Xeon)."]}